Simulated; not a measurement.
{"formula": "RbZnCrCl6", "space_group": "P312", "property": "refractive index and optical absorption", "method": {"name": "r²SCAN+U+rVV10 by independent particles, moved to HSE06's gap, without excitons, local fields, phonons or spin–orbit coupling", "program": "dft", "known_error": "We have no test on magnets, and in our tests on 54 other crystals with direct gaps over 1.2 eV, it missed the refractive index measured below the gap by 3% on average."}, "notes": ["In a magnet one shift for all transitions is crude, and those within an ion's own shell, which colour many such crystals, are missing.", "The onsets share the error of HSE06's gap. In our tests on 44 magnetic insulators of 3d metals, HSE06 missed the measured gap, mostly an edge of absorption, by 0.7 eV on average, and was usually too wide.", "Coordinates of k are in the reciprocal axes of the conventional cell.", "The remaining notes are on the crystal's structure and ground state.", "In our tests on five chlorides and bromides, the gap in r²SCAN with a U was up to 1.5 eV too narrow.", "r²SCAN+U+rVV10 can choose the wrong magnetic order, or give one to a crystal that really has none."], "caution": "The crystal's structure or ground state is in some doubt; see the notes after the results.", "values": {"refractive_index_at_long_wavelengths": 1.75, "electronic_permittivity": 3.05, "refractive_index_at_589_nm": 1.78, "refractive_index_at_589_nm_by_polarisation": {"across c": 1.79, "along c": 1.76}, "birefringence_at_long_wavelengths": 0.027, "birefringence_at_589_nm": 0.032, "abbe_number": 28, "onset_of_direct_absorption_at_1_per_μm_eV": 4.2, "onset_above_band_gap_eV": 0.04, "onset_of_direct_absorption_at_10_per_μm_eV": 4.32, "direct_absorption_at_589_nm_per_μm": 0, "efficiency_of_an_ideal_solar_cell_0.5_μm_thick_by_direct_absorption_percent": 0.0}, "structure": {"cell": {"a": 6.214, "c": 7.309}, "sites": [["Rb", "1a", 0, 0, 0], ["Zn", "1d", "1/3", "2/3", 0.5], ["Cr", "1f", "2/3", "1/3", 0.5], ["Cl", "6l", 0.3709, 0.011, 0.3138]], "relaxed_in": "r²SCAN+U+rVV10 (U = 1 eV on Cr)", "starting_structure": "a calculated one from the Alexandria database"}, "ground_state": {"method": "r²SCAN+U+rVV10", "program": "dft", "energy_above_hull_meV_per_atom": 37, "magnetic_order": "ferromagnetic", "kind_of_order_is_decided_in_this_method": false}, "notes_on_the_results": {"notes": ["Every transition is moved up by 1.23 eV, which makes the least direct gap 4.18 eV, as in HSE06. That is also its band gap, to within 0.02 eV.", "The transition across r²SCAN+U+rVV10's least direct gap, at a point near k = (0.33, 0.33, 0.14), is weak: its Kane energy 2|p|²/m is 0.04 eV, as a mean over polarisations (0.00 across c and 0.12 along c). The first transition at that point whose mean Kane energy is 1 eV or more lies 2.34 eV higher.", "The polarisations' onsets lie close together: their spread, from where one reaches 1 per μm to where all do, is 0.04 eV.", "Up to 11 eV, the mean ε₂, smoothed by 0.1 eV, has 7 peaks, of which the lowest in energy and the most prominent are 0.78 at 4.4 eV, 3.7 at 6.4 eV, 2.2 at 8.5 eV and 4.1 at 10.3 eV.", "The remaining notes are on the crystal's structure and ground state.", "The magnetic order is undecided, since the lowest states are too close to rank with confidence.", "The gap depends on the order: in r²SCAN+U+rVV10 and on the same k-points, another state, with opposed spins and no net moment, has a gap that is 0.08 eV wider."]}, "run_times": {"this_property": ["HSE06 single point with band energies (9 atoms, 48 k-points, bands at 7 k-points, spin-polarised): 79 s on 16 vCPUs (Intel Xeon).", "r²SCAN+U+rVV10 single point with independent-particle optics (9 atoms, 192 k-points, 90 bands, k·p interpolation between the k-points, spin-polarised): 2.2 min on 4 vCPUs (Intel Xeon).", "r²SCAN+U+rVV10 single point with independent-particle optics (9 atoms, 192 k-points, 1 k-point for the optics, 25 empty bands, spin-polarised): 54 s on 16 vCPUs (Intel Xeon).", "Together these used 44 vCPU-minutes."]}}